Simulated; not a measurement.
{"formula": "CsTlBeBr4", "space_group": "P2_1/m", "property": "spin–orbit splittings at the band edges", "method": {"name": "r²SCAN with spin–orbit coupling", "program": "dft", "known_error": "In our tests on 11 semiconductors with no atom heavier than tellurium, r²SCAN's split-off energies were typically 5% under the measured ones (in Carrier and Wei, arXiv:cond-mat/0403409), while its gaps are usually too narrow, and its spin splittings have had only one test against measurement (Sakano et al., arXiv:1205.3005)."}, "notes": ["The bands, and so the gap, were made self-consistent with spin–orbit coupling, with no atom moved.", "The crystal has an inversion, which with time reversal keeps every level twofold, so no band's spins are split.", "Coordinates of k are in the reciprocal axes of the conventional cell.", "The remaining notes are on the crystal's structure and ground state.", "Without spin–orbit coupling, the gap in r²SCAN+rVV10 of a halide of Tl or Pb is typically about 10% too narrow.", "With spin–orbit coupling a gap in r²SCAN+rVV10 is usually too narrow, so it needn't be nearer the real one than the gap without."], "structure": {"cell": {"a": 6.611, "b": 7.237, "c": 9.776, "beta": 107.06}, "sites": [["Cs", "2e", 0.2505, 0.25, 0.3932], ["Tl", "2e", 0.6704, 0.25, 0.9728], ["Be", "2e", 0.1241, 0.25, 0.7803], ["Br", "2e", 0.1802, 0.25, 0.0159], ["Br", "2e", 0.7864, 0.25, 0.6674], ["Br", "4f", 0.2726, 0.0028, 0.7249]], "relaxed_in": "r²SCAN+rVV10", "starting_structure": "a calculated one from the Alexandria database"}, "values": {"r²SCAN_gap_without_the_coupling_eV": 4.04, "r²SCAN_gap_with_the_coupling_eV": 3.64, "valence_top_at": "zone-boundary point k = (0.5, 0, −0.5)", "conduction_bottom_at": "near k = (0.5, 0.33, −0.5)", "valence_spin_splitting_meV": 0, "valence_spin_splitting_coefficient_α_eV_Å": 0, "conduction_spin_splitting_meV": 0, "conduction_spin_splitting_coefficient_α_eV_Å": 0}, "ground_state": {"method": "r²SCAN+rVV10", "program": "dft", "energy_above_hull_meV_per_atom": 0, "magnetic_order": "none"}, "notes_on_the_results": {"notes": ["Without the coupling, neither edge is a threefold level that lies clear of the other bands, so no split-off energy is given."]}, "run_times": {"this_property": ["r²SCAN single point (14 atoms, 24 k-points): 13 s on 4 vCPUs (Intel Xeon).", "r²SCAN single point (14 atoms, 90 k-points): 6 s on 16 vCPUs (AMD EPYC).", "r²SCAN single point with band energies, 3 runs (14 atoms, 24 k-points): from 9 s (bands at 44 k-points) to 30 s (bands at 80 k-points) on 16 vCPUs (Intel Xeon), summing to 52 s.", "r²SCAN+SOC single point with band energies (14 atoms, 24 k-points, with a search for the band edges over many further k-points): 14 s on 16 vCPUs (AMD EPYC).", "Together these used 20 vCPU-minutes."]}}